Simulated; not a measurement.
{"formula": "BaNiScS3", "space_group": "P-1", "property": "effective masses", "method": {"name": "r²SCAN without spin–orbit coupling or phonons, as the bare bands' conductivity masses, averaged over each edge's carriers at 300 K", "program": "The DFT code and BoltzTraP2 26.3.1"}, "notes": ["A carrier's mass is the harmonic mean over directions.", "The distance to the next band is the least at one k-point, among the states within 0.1 eV of the edge.", "The moments are held in their order, which a real crystal may have lost at 300 K. Another order, even of nearly the same energy, can halve or double a heavy mass.", "The remaining notes are on the crystal's structure and ground state.", "r²SCAN's large moments can open a gap in a chalcogenide or pnictide of Fe, Co or Ni that is really a metal, as FeSe is, though a real gap may also be over twice as wide.", "r²SCAN can choose the wrong magnetic order, or give one to a crystal that really has none."], "caution": "Some of these results are doubtful; see the notes after them.", "structure": {"cell": {"a": 3.848, "b": 8.292, "c": 8.741, "alpha": 72.05, "beta": 89.72, "gamma": 89.7}, "sites": [["Ba", "2i", 0.2445, 0.2939, 0.2455], ["Ni", "2i", 0.2171, 0.422, 0.5843], ["Sc", "2i", 0.2471, 0.8236, 0.1563], ["S", "2i", 0.2519, 0.9611, 0.8438], ["S", "2i", 0.2532, 0.3829, 0.8598], ["S", "2i", 0.2661, 0.7144, 0.4628]], "relaxed_in": "r²SCAN", "starting_structure": "a calculated one from the Alexandria database"}, "values": {"electron_mass_mₑ": 5.5, "electron_masses_by_direction_mₑ": {"at 2° from [10−1]": 3.9, "at 23° from a": 4.5, "at 6° from the normal to the ac plane": 14}, "electron_density_of_states_mass_mₑ": 7.4, "effective_density_of_conduction_states_at_300_K_per_cm3": 5.1e+20, "distance_to_the_next_conduction_band_of_its_spin_eV": 0.0, "hole_mass_mₑ": 1.9, "hole_masses_by_direction_mₑ": {"at 5° from [11−1]": 0.89, "at 16° from the normal to the bc plane": 2.4, "at 2° from [011]": 24}, "hole_density_of_states_mass_mₑ": 2.7, "effective_density_of_valence_states_at_300_K_per_cm3": 1.1e+20, "distance_to_the_next_valence_band_of_its_spin_eV": 0.19}, "ground_state": {"method": "r²SCAN", "program": "dft", "energy_above_hull_meV_per_atom": 31, "magnetic_order": "antiferromagnetic"}, "notes_on_the_results": {"notes": ["HSE06 puts a band edge in another valley, so the masses may differ from these.", "The gap of these bands, 0.56 eV, is well under HSE06's, 1.35, but HSE06 can overstate the gaps of such compounds, so either may be the nearer.", "The real crystal may be a metal, without these band edges.", "The magnetic cell is twice as large as the crystal's primitive cell. That folds the bands, so the next band can be the same one, brought from another wavevector.", "The remaining notes are on the crystal's structure and ground state.", "The crystal's relaxation began in space group P2_1/m with 12 atoms in the primitive cell, and didn't keep that symmetry.", "Against the structure on which the magnetic orders were first compared, the lowest one's relaxation shifts atoms by up to 0.13 Å."], "on_the_method": {"known_error": "We have no test on magnets or on bands as narrow as its electrons', whose masses depend strongly on the functional, and whose real carriers often hop as small polarons."}}, "run_times": {"this_property": ["r²SCAN single point with band energies, 6 runs (24 atoms, 80 k-points, spin-polarised): from 43 s (bands at 54 k-points) to 2.6 min (bands at 267 k-points) on 16 vCPUs, summing to 10 min.", "BoltzTraP2, band interpolation and Boltzmann transport (24 atoms, 14 bands, 628 irreducible k-points): 40 s on 4 vCPUs (Intel Xeon).", "Together these used 2.7 vCPU-hours."]}}